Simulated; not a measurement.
{"film": "amorphous In–Ga–Zn oxide (In:Ga:Zn = 3:2:1)", "defect": "an oxygen vacancy", "method": "Plane-wave PAW DFT in VASP 6.6.1, with the potentials In_d, Ga_d_GW, Zn, O and H, at 450 eV, in a periodic amorphous cell of about 72 metal atoms, made self-consistent at the one k-point (¼, ¼, ¼). Each run begins with a rough one in PBEsol, which in a charged cell gives a BRMIX warning, as it starts from neutral atoms. Every run is a single point at a structure that r²SCAN relaxed in our DFT code, in a cell that a learned potential had quenched. A defect's structure is a minimum from a search about one site. It needn't be the lowest there, nor its charge the stable one. The cell has one defect for about 100 O, and a uniform background cancels any charge. Its O are matched to the perfect film's by the least movement, which also names any vacant site, and a distance from the defect is from the nearest of that site and its H. The O K edge is the absorption of X-rays by one O's 1s electron, in the dipole approximation, as the mean of three polarisations. The cell is made self-consistent, without spin, with a whole 1s electron or half of one taken from that O and from the cell, in the meta-GGA r²SCAN or LAK. With that density held, the empty levels are found at four special k-points. A line's energy is its level, plus the cost in total energy of the whole hole in the same functional, plus one constant for each method, which puts crystalline ZnO's highest peak at 537.6 eV, the median of seven published spectra, which span 1.1 eV. Lines are Gaussians, 1 eV wide at half height, and there are no vibrations or excitations of a second electron. Everything is for 528 to 548 eV. The edge is where the cross-section first reaches 0.25 Mb, the mean energy is weighted by it, and a peak is a maximum that stands out by 3% of the highest. An initial-state shift is the depth of r²SCAN's 1s level with no hole, less the mean in the perfect cell. For that, the levels of the half of the atoms that lie furthest from the defect are aligned with the perfect cell's. The O is the hydroxyl's, or at a vacancy the one within 4 Å whose level the vacancy changes most, up or down. It's compared with the O at the same site of the perfect film. A film's spectrum would be the mean over all its O. The initial-state shifts aren't corrected for the charged defect's periodic images or background. In, Ga and Zn count as bonded to O within 2.65, 2.35 and 2.5 Å, and to H within 2.45, 2.2 and 2.25, and H to O within 1.3.", "film's_making": "The film is modelled by 8 cubic, periodic and stoichiometric cells of 174 atoms, with no surface and no hydrogen of their own. A learned potential cooled each from a melt, at 10 K/ps from 1,900 to 700 K, at no pressure. r²SCAN relaxed the cells to zero pressure, though a cube keeps a shear stress of about 1 GPa, and aged them: it put a vacancy (neutral, and +2) or a proton at each O, or a hydride beside each metal atom, relaxed, undid that and relaxed again, and kept any form that was over 0.04 eV lower with no O–O or metal–metal bond. A wider search can still find lower ones. A sputtered or ALD film isn't made so, and its structure may differ.", "known_errors": "At three sites in r²SCAN with a whole hole, a 3×3×3 mesh in place of the four k-points changed the cross-section by 1% on average, and moved the edge and peaks by at most 0.1 eV, though a faint peak can come or go. No larger cell was tried, and no second code has repeated a spectrum.", "lab_check": "Six measured peaks of crystalline β-Ga₂O₃, In₂O₃ and Mg(OH)₂ were compared with our nearest ones. On the scale that we had fixed beforehand, from the highest peaks of ZnO and MgO, r²SCAN's with a whole hole were 1.0 eV off on average, or 30% of the peaks' spacing, which misses our bar of 15%. That matched different peaks of MgO, so after seeing the spectra we set the scale here on ZnO alone. On it the miss is 0.5 eV (15%) with a whole hole in either functional, which is no fresh test. Half a hole does as well on the oxides, but gives no separate first peak in the hydroxide. The heights weren't checked, and we found no measured spectrum of a film like these or of a defect.", "series": "O K edges: oxygen vacancies in amorphous In–Ga–Zn oxide (In:Ga:Zn = 3:2:1)", "cell": {"name": "cell 3, site 118", "atoms_with_no_defect": "In36 Ga24 Zn12 O102", "side_Å": 12.99, "film's_density_g/cm³": 6.15}, "charge": "+2", "metals_about_the_vacant_site_in_the_perfect_film": "InGaZn2", "atoms_within_4_Å_of_the_defect_or_described_below,_by_their_numbers_in_this_cell,_xyz_in_Å": "the vacant site: 0.00 0.00 0.00; Zn 70: -0.58 -0.27 2.19; Ga 52: -1.92 1.22 -0.16; O 122: -2.13 -0.24 0.91; O 132: 1.28 1.28 -1.62; O 172: -0.50 2.37 0.41; Zn 60: 0.36 -2.34 -0.72; O 116: 1.32 0.40 2.06; In 20: 1.69 1.94 0.63; O 128: 2.21 -1.75 -0.22; O 137: -1.52 1.37 -1.98; Zn 68: 2.69 -0.32 -1.47; O 152: 0.75 -1.80 -2.49; O 124: -1.38 -2.91 -0.36; In 22: 0.59 0.08 -3.32; O 109: -0.21 -2.20 2.60; In 0: 0.00 2.97 -1.76; O 127: 3.46 0.69 0.04; In 12: 3.14 -0.69 1.65; In 35: -3.22 -1.94 -0.35; O 155: -0.97 1.59 3.35", "O": "atom 122", "is": "the most changed O within 4 Å", "neighbours_(and_how_many_O_each_metal_has)": "Ga at 1.83 Å (4 O), Zn at 2.00 Å (5 O), In at 2.38 Å (6 O), In at 2.38 Å (5 O)", "from_the_defect_Å": 2.33, "in_the_perfect_film": "Ga at 1.90 Å (5 O), In at 2.15 Å (6 O), Zn at 2.20 Å (5 O), In at 2.27 Å (5 O)", "moved_from_there_Å": 0.28, "initial-state_shift_in_r²SCAN_eV": 0.53, "of_which_the_change_from_the_perfect_film_eV": 0.83, "absorption_in_the_perfect_film": {"cross-section_in_Mb_at_every_0.5_eV_from_528_eV": {"r²SCAN, whole hole": "0.00 0.00 0.00 0.00 0.00 0.01 0.05 0.12 0.24 0.44 0.74 1.05 1.25 1.13 0.85 0.74 0.71 0.69 0.65 0.58 0.60 0.63 0.55 0.54 0.56 0.55 0.58 0.59 0.48 0.38 0.36 0.38 0.38 0.40 0.41 0.40 0.40 0.39 0.34 0.32 0.32", "r²SCAN, half a hole": "0.00 0.00 0.00 0.00 0.01 0.04 0.09 0.16 0.26 0.41 0.61 0.88 1.16 1.24 1.07 0.93 0.90 0.91 0.80 0.72 0.76 0.73 0.68 0.69 0.70 0.70 0.72 0.70 0.56 0.46 0.45 0.46 0.47 0.49 0.50 0.51 0.49 0.42 0.39 0.39 0.37", "LAK, whole hole": "0.00 0.00 0.00 0.00 0.00 0.02 0.05 0.13 0.25 0.45 0.72 1.01 1.22 1.12 0.85 0.75 0.71 0.66 0.61 0.54 0.56 0.60 0.53 0.52 0.54 0.52 0.54 0.57 0.47 0.37 0.35 0.37 0.38 0.40 0.41 0.39 0.39 0.38 0.34 0.32 0.31"}, "peaks_in_eV_(and_Mb)": {"r²SCAN, whole hole": "534.0 (1.26), 538.4 (0.64), 541.3 (0.60), 544.9 (0.41)", "r²SCAN, half a hole": "534.3 (1.25), 538.1 (0.76), 541.1 (0.73), 545.6 (0.52)", "LAK, whole hole": "534.1 (1.23), 538.4 (0.60), 541.4 (0.57), 544.9 (0.41)"}, "edge_eV": {"r²SCAN, whole hole": 532.03, "r²SCAN, half a hole": 531.96, "LAK, whole hole": 531.99}, "mean_energy_eV": {"r²SCAN, whole hole": 538.55, "r²SCAN, half a hole": 538.8, "LAK, whole hole": 538.53}}, "absorption_with_the_defect": {"cross-section_in_Mb_at_every_0.5_eV_from_528_eV": {"r²SCAN, whole hole": "0.00 0.00 0.00 0.00 0.00 0.01 0.03 0.09 0.21 0.42 0.74 1.10 1.22 1.12 1.00 0.89 0.79 0.82 0.72 0.62 0.64 0.63 0.63 0.64 0.56 0.44 0.36 0.36 0.37 0.38 0.40 0.39 0.36 0.33 0.31 0.30 0.32 0.31 0.30 0.29 0.29", "r²SCAN, half a hole": "0.00 0.00 0.00 0.00 0.00 0.02 0.05 0.12 0.22 0.36 0.59 0.92 1.19 1.20 1.11 1.03 1.02 1.05 0.94 0.86 0.81 0.76 0.78 0.83 0.76 0.61 0.53 0.48 0.44 0.48 0.51 0.47 0.43 0.38 0.37 0.37 0.37 0.36 0.33 0.32 0.32", "LAK, whole hole": "0.00 0.00 0.00 0.00 0.00 0.01 0.05 0.12 0.24 0.47 0.78 1.07 1.15 1.08 0.99 0.86 0.78 0.80 0.68 0.58 0.59 0.60 0.62 0.63 0.54 0.43 0.35 0.34 0.36 0.37 0.39 0.37 0.34 0.32 0.30 0.31 0.32 0.31 0.29 0.28 0.28"}, "peaks_in_eV_(and_Mb)": {"r²SCAN, whole hole": "533.9 (1.22), 543.1 (0.40)", "r²SCAN, half a hole": "534.2 (1.23), 536.3 (1.06), 539.5 (0.83), 542.9 (0.51)", "LAK, whole hole": "533.9 (1.15), 539.3 (0.63), 543.0 (0.39)"}, "edge_eV": {"r²SCAN, whole hole": 532.11, "r²SCAN, half a hole": 532.11, "LAK, whole hole": 532.01}, "mean_energy_eV": {"r²SCAN, whole hole": 538.21, "r²SCAN, half a hole": 538.49, "LAK, whole hole": 538.15}}, "change_from_the_perfect_film_eV": {"edge": {"r²SCAN, whole hole": 0.08, "r²SCAN, half a hole": 0.15, "LAK, whole hole": 0.02}, "mean energy": {"r²SCAN, whole hole": -0.34, "r²SCAN, half a hole": -0.31, "LAK, whole hole": -0.38}}, "run_times": ["r²SCAN ground state, with core levels and field gradients, in VASP, 2 runs (173 to 174 atoms): 821 to 928 s each on 16 vCPUs (AMD EPYC).", "r²SCAN single point with a core hole, and its absorption at that density, in VASP, 2 runs (173 to 174 atoms): 2,355 to 2,493 s each on 16 vCPUs (AMD EPYC, Intel Xeon).", "r²SCAN single point with half a core hole, and its absorption at that density, in VASP, 2 runs (173 to 174 atoms): 1,352 to 1,973 s each on 16 vCPUs (AMD EPYC, Intel Xeon).", "LAK single point with a core hole, and its absorption at that density, in VASP, 2 runs (173 to 174 atoms): 1,612 to 1,972 s each on 16 vCPUs (AMD EPYC, Intel Xeon).", "LAK ground state, with core levels and field gradients, in VASP, 2 runs (173 to 174 atoms): 850 to 927 s each on 16 vCPUs (AMD EPYC)."]}